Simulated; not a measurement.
{"material": "amorphous Si₇₇N₁₇O₆ at 2.220 g/cm³", "family": "covalent amorphous films", "design": {"base": "Si", "second": "O", "second_percent": 6, "third": "N", "third_percent": 17, "fourth": null, "fourth_percent": 0, "packing": 89}, "nominal_atomic_percent": {"N": 17.0, "O": 6.0, "Si": 77.0}, "method": "One cell of this glass, which learned potentials quenched from the melt and DFT then relaxed. One cell's values scatter about the glass's. Springs hindered gas molecules from forming while it was hot, and where there is Si they also hinder any O from bonding to C or H. The density is an input. So fast a quench leaves far more dangling bonds than a real film has, and the composition may really crystallise or unmix. VASP then calculated the cells in r²SCAN+rVV10 at one k-point, without spin. A cell counts as relaxed if no force is over 0.15 eV/Å. A learned potential proposes how the ions follow a strain or a field, and directions in which it slides are pinned. That can leave one cell's modulus a fifth too high. The moduli are Voigt's averages, an upper bound. Neighbours are counted within 0.4 Å of the sum of their covalent radii but not across four-membered rings, and their means are over the atoms other than hydrogen. The mean bond length averages each kind of bond's median, and leaves out bonds to hydrogen. The formation energy is from the elements' crystals and molecules, whose runs had their own cutoff and k-meshes, with no correction. The electrons' responses are plain r²SCAN's. The spectrum is of independent electrons on a finer mesh, with the empty bands raised by HSE06's shift. The index is at 633 nm, from ε∞ in a finite field, with that spectrum's dispersion. A defect's absorption can pull a cell's index below √ε∞.", "check_against_measurements": {"summary": "Against measurements on deposited films, at their measured densities, this method's mean error, and its root-mean-square error in a change, were: Young's modulus 15% high and 31% (9 cases, and 4 with no value); index 31% high and 76% (10 cases, and 7 with no value); dielectric constant κ 4% low and 23% (13 cases, and 1 with no value). Over amorphous materials of all sorts, they were 1% high and 2% for 50 bond lengths, and 1% high and 13% for 53 coordination numbers. The index did no better than predicting no change. No formation energy or thermal conductivity was compared.", "properties": {"Young's modulus": {"bar": "missed, with an error in a change of 31%, against a bar of 22% and 143% for predicting no change", "least_change_taken_as_resolved": "37%"}, "dielectric constant κ": {"bar": "missed, with an error in a change of 23%, against a bar of 15% and 40% for predicting no change", "least_change_taken_as_resolved": "27%"}, "mean bond length": {"bar": "missed, with an error in a change of 2.7% among films, against a bar of 2% and 22% for predicting no change", "least_change_taken_as_resolved": "4%"}, "mean coordination number": {"bar": "missed, with an error in a change of 13% (15% among films), against a bar of 10% and 69% for predicting no change", "least_change_taken_as_resolved": "17%"}}, "failed": {"refractive index": "an error in a change of 76%, against a bar of 3.5% and 18% for predicting no change"}}, "atoms_in_the_cell": {"N": 18, "O": 6, "Si": 79}, "density_g_per_cm3": 2.22, "youngs_modulus_gpa": 104.62, "mean_coordination": 3.612, "mean_bond_length_angstrom": 2.161, "formation_energy_ev_per_atom": -0.311, "pressure_gpa": -3.333, "bulk_modulus_gpa": 58.607, "shear_modulus_gpa": 43.502, "hse06_gap_between_levels_at_gamma_ev": 0.366, "failures": ["It gave no response to a field. Its gap in r²SCAN is under 0.25 eV, which is too narrow for a finite field."], "structure_from_the_learned_potential": {"cubic_cell_side_angstrom": 12.429, "positions_angstrom": {"N": [[1.478, 6.021, 1.336], [4.077, 6.461, 2.02], [8.893, 6.678, 2.657], [12.364, 9.879, 3.836], [11.021, 5.893, 6.702], [12.024, 10.765, 10.702], [2.806, 10.251, 4.957], [10.801, 5.03, 3.918], [8.5, 6.062, 5.427], [0.359, 7.365, 4.968], [1.791, 8.305, 2.654], [1.982, 10.888, 2.175], [4.91, 8.988, 3.086], [10.06, 9.024, 11.939], [6.287, 6.63, 3.819], [0.459, 8.861, 0.39], [6.618, 7.495, 1.214], [11.65, 7.326, 2.362]], "O": [[3.458, 9.897, 10.041], [3.117, 9.331, 0.259], [5.54, 6.021, 9.524], [3.592, 7.417, 10.87], [5.478, 9.089, 11.568], [4.504, 5.221, 11.847]], "Si": [[9.753, 0.677, 10.662], [8.145, 4.132, 0.52], [9.089, 11.971, 8.417], [10.792, 5.237, 8.332], [11.288, 11.272, 3.605], [2.607, 3.52, 3.591], [8.027, 2.656, 2.402], [2.82, 11.066, 6.583], [7.201, 5.511, 6.554], [4.256, 9.263, 4.719], [4.591, 3.775, 4.756], [1.496, 10.756, 3.881], [9.279, 12.108, 4.625], [8.194, 9.276, 4.865], [11.09, 11.702, 1.257], [12.09, 0.176, 10.652], [0.35, 0.826, 0.53], [0.613, 12.222, 6.848], [0.368, 1.551, 8.485], [2.067, 3.256, 7.616], [5.444, 7.376, 2.521], [1.684, 6.197, 4.802], [2.364, 1.228, 3.746], [2.39, 5.292, 8.971], [4.957, 0.011, 1.819], [10.541, 4.45, 0.697], [10.018, 5.182, 5.468], [0.506, 7.989, 8.395], [7.548, 12.094, 6.539], [10.507, 6.026, 2.545], [3.837, 0.546, 5.589], [9.841, 1.902, 3.889], [3.881, 8.948, 11.306], [9.588, 7.321, 11.736], [4.182, 5.949, 10.436], [6.208, 9.066, 8.252], [1.874, 4.312, 1.371], [10.674, 2.793, 8.092], [11.703, 9.828, 9.226], [8.697, 1.899, 9.072], [3.592, 7.234, 5.735], [4.233, 2.501, 6.806], [9.702, 2.96, 5.98], [6.581, 9.033, 0.372], [1.858, 9.411, 1.298], [9.648, 8.687, 8.689], [10.086, 9.13, 6.385], [8.98, 12.083, 0.165], [0.179, 5.982, 9.613], [2.453, 6.704, 2.589], [3.856, 9.5, 8.448], [0.425, 0.319, 4.581], [11.685, 3.478, 3.809], [5.664, 0.407, 4.106], [7.415, 11.373, 3.366], [8.999, 6.583, 9.512], [11.768, 7.454, 6.38], [7.968, 7.011, 4.075], [5.405, 5.903, 5.163], [7.307, 0.559, 1.529], [7.982, 10.131, 9.458], [4.281, 4.906, 1.032], [11.589, 9.887, 12.216], [5.709, 10.251, 2.148], [12.307, 3.038, 1.429], [8.537, 9.92, 11.779], [7.436, 3.162, 6.266], [0.192, 8.225, 3.485], [2.766, 7.488, 7.887], [11.498, 6.015, 11.694], [11.066, 11.058, 7.377], [6.494, 2.616, 4.171], [2.459, 0.084, 1.7], [1.139, 3.966, 5.369], [8.084, 6.493, 1.103], [6.333, 9.989, 6.084], [6.788, 6.711, 8.64], [0.172, 7.144, 0.888], [6.552, 1.596, 7.707]]}}, "structure_relaxed_by_dft": {"cubic_cell_side_angstrom": 12.429, "positions_angstrom": {"N": [[1.475, 6.058, 1.311], [4.076, 6.437, 2.036], [8.89, 6.625, 2.654], [12.354, 9.886, 3.832], [11.018, 5.879, 6.704], [12.009, 10.791, 10.71], [2.793, 10.248, 4.954], [10.827, 5.003, 3.918], [8.501, 6.016, 5.419], [0.353, 7.36, 4.972], [1.787, 8.315, 2.671], [1.979, 10.888, 2.169], [4.902, 8.984, 3.079], [10.061, 9.028, 11.964], [6.29, 6.631, 3.827], [0.453, 8.865, 0.401], [6.636, 7.481, 1.23], [11.637, 7.327, 2.367]], "O": [[3.476, 9.895, 10.074], [3.13, 9.313, 0.277], [5.545, 6.059, 9.525], [3.57, 7.399, 10.877], [5.494, 9.021, 11.566], [4.564, 5.218, 11.854]], "Si": [[9.744, 0.748, 10.742], [8.17, 4.067, 0.457], [9.09, 11.973, 8.344], [10.787, 5.24, 8.347], [11.299, 11.288, 3.615], [2.606, 3.536, 3.537], [8.05, 2.698, 2.426], [2.814, 11.087, 6.573], [7.189, 5.508, 6.563], [4.24, 9.239, 4.715], [4.59, 3.789, 4.688], [1.495, 10.755, 3.874], [9.28, 12.118, 4.628], [8.174, 9.231, 4.909], [11.112, 11.721, 1.275], [12.096, 0.199, 10.659], [0.349, 0.85, 0.529], [0.601, 12.244, 6.809], [0.346, 1.557, 8.456], [2.044, 3.275, 7.603], [5.44, 7.363, 2.523], [1.685, 6.194, 4.789], [2.385, 1.241, 3.718], [2.388, 5.293, 8.985], [4.953, 0.016, 1.823], [10.546, 4.449, 0.692], [10.03, 5.136, 5.467], [0.488, 8.009, 8.404], [7.515, 12.115, 6.527], [10.519, 6.0, 2.543], [3.817, 0.576, 5.568], [9.859, 1.911, 3.892], [3.889, 8.92, 11.326], [9.582, 7.313, 11.751], [4.188, 5.935, 10.449], [6.223, 9.089, 8.275], [1.913, 4.356, 1.298], [10.646, 2.793, 8.1], [11.706, 9.849, 9.226], [8.676, 1.818, 9.056], [3.576, 7.213, 5.739], [4.202, 2.551, 6.758], [9.677, 2.921, 5.996], [6.594, 9.001, 0.373], [1.857, 9.402, 1.307], [9.661, 8.705, 8.705], [10.098, 9.14, 6.392], [8.992, 12.085, 0.224], [0.183, 6.005, 9.622], [2.448, 6.706, 2.586], [3.853, 9.496, 8.484], [0.426, 0.366, 4.548], [11.723, 3.448, 3.777], [5.655, 0.416, 4.107], [7.373, 11.347, 3.397], [9.008, 6.604, 9.516], [11.758, 7.451, 6.383], [7.976, 6.975, 4.066], [5.401, 5.893, 5.163], [7.323, 0.574, 1.573], [8.005, 10.171, 9.462], [4.339, 4.854, 1.043], [11.592, 9.903, 12.232], [5.696, 10.245, 2.131], [12.346, 3.072, 1.412], [8.548, 9.938, 11.787], [7.419, 3.159, 6.305], [0.181, 8.224, 3.489], [2.749, 7.49, 7.892], [11.494, 6.017, 11.684], [11.075, 11.075, 7.363], [6.515, 2.624, 4.186], [2.446, 0.084, 1.679], [1.164, 3.953, 5.339], [8.083, 6.445, 1.093], [6.299, 9.991, 6.082], [6.795, 6.721, 8.635], [0.154, 7.144, 0.885], [6.469, 1.597, 7.696]]}}, "run_times": ["melt and quenches on learned NEPs in LAMMPS, and an anneal on PET-MAD-S 1.6, 6 runs (97 to 103 atoms): 3,481 to 3,842 s each on 4 vCPUs (AMD EPYC).", "r²SCAN+rVV10 relaxation in VASP, 6 runs (97 to 103 atoms): 436 to 1,806 s each on 16 vCPUs (AMD EPYC, Intel Xeon).", "r²SCAN response to a field in VASP, 3 runs (97 to 103 atoms): 1,542 to 3,824 s each on 16 vCPUs (AMD EPYC, Intel Xeon).", "r²SCAN response to a field in VASP (again, by damped steps, as the Born charges had missed their sum rule), 2 runs (97 to 103 atoms): 2,673 to 12,685 s each on 16 vCPUs (AMD EPYC, Intel Xeon).", "r²SCAN+rVV10 force constants in VASP, 3 runs (97 to 103 atoms): 787 to 1,319 s each on 16 vCPUs (AMD EPYC).", "r²SCAN+rVV10 elastic constants in VASP, 6 runs (97 to 103 atoms): 1,141 to 1,897 s each on 16 vCPUs (AMD EPYC, Intel Xeon).", "HSE06 levels in VASP, 4 runs (97 to 103 atoms): 127 to 189 s each on 16 vCPUs (AMD EPYC).", "r²SCAN optical spectrum in VASP, 4 runs (97 to 103 atoms): 439 to 869 s each on 16 vCPUs (AMD EPYC).", "r²SCAN response to a field in VASP, with no result: 110 s on 16 vCPUs (AMD EPYC)."]}